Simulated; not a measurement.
{"formula": "Ti6AuSb2", "space_group": "P-62m", "property": "Bader charges", "method": {"name": "r²SCAN, with Bader's analysis of the density", "program": "our DFT code", "known_error": "In our tests on over 100 crystals, our DFT code's and VASP's mean charges of an element differed by 0.01 e in the median, and by about 0.3 e at most, in perchlorates, where our DFT code's match a calculation with all the electrons."}, "notes": ["Sites are numbered by element in the order of the structure's list, and are given only where an element's atoms differ by 0.05 e or more.", "A Bader charge is not an oxidation state: in a salt it's usually smaller, and in an alloy it also counts how the atoms share the space.", "Our own script averages the atoms' charges, and gives any maximum of the density on a bond between two like atoms of a non-metal or metalloid to those atoms.", "Electrons between the atoms, as in an electride, count as an atom's unless the density has a maximum there.", "The values leave out spin–orbit coupling."], "values": {"mean_charges_e": {"Ti": 1.07, "Au": -2.55, "Sb": -1.93}, "charges_of_unlike_sites_e": {"Ti1": 1.01, "Ti2": 1.13}, "mean_basin_volumes_Å3": {"Ti": 12.9, "Au": 28.1, "Sb": 30.0}}, "structure": {"cell": {"a": 7.322, "c": 3.56}, "sites": [["Ti", "3f", 0.4042, 0, 0], ["Ti", "3g", 0.744, 0, 0.5], ["Au", "1a", 0, 0, 0], ["Sb", "2d", "1/3", "2/3", 0.5]], "relaxed_in": "r²SCAN", "starting_structure": "a calculated one from the Open Quantum Materials Database"}, "ground_state": {"method": "r²SCAN", "program": "our DFT code", "energy_above_hull_meV_per_atom": 56, "magnetic_order": "none"}, "run_times": {"this_property": ["Our DFT code, r²SCAN single point with Bader charges (9 atoms, 686 k-points): 37 s on 4 vCPUs (AMD EPYC)."]}}